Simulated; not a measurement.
{"material": "amorphous SiO₂/largely crystalline HfO₂ with an oxide layer of 50% Tc and 50% Y, at 3.6×10¹⁴ cations/cm²", "family": "thinner and thicker dipole layers between amorphous silica and largely crystalline hafnia", "design": {"dopant": "Tc", "codopant": "Y", "share": 50, "cations": 4}, "added_cations_1e14_per_cm2": {"Tc": 1.81, "Y": 1.81}, "method": "Learned potentials made this structure. NEP89 quenched the two films, and PET-MAD relaxed them, and then, with every mass set to 25 u, melted the middle of the stack at 5000 K, held it at 3200 K for 4.5 ps, cooled it to 1400 K in 9 ps and then to 100 K, and relaxed it. r²SCAN at 500 eV (PAW, Γ point, dipole correction) then relaxed it for up to 12 steps, towards 0.12 eV/Å. Atoms tagged 0 stayed where the potentials put them, and those tagged 2 moved as one body. The undoped stacks' and crystalline oxides' values were calculated beforehand in the DFT code, with the same PAW files. A threshold shift is the vacuum step of a blank, which is the same stack with a layer of HfO₂, less this stack's. In trials with Tc alone, at eight cations a cell, no chain of bonds joined the silica to the hafnia in 8 of 11 cells. The shift of such a cell is that of two separate faces with the oxide between them, and not of a bonded gate stack. The blank's layer has as many cations as this one. What HSE06 adds to the blank is taken from a blank with eight. No cell was tested for whether bonds still join the silica to the hafnia.", "check_against_measurements": "At this dose the method failed its check. With La, Al and Y, mean shifts from the blank were 0.165 V off, where predicting no shift gives 0.166, though the three came out in the measured order. From the stack with no layer, which wasn't the check's zero, they were 0.05 V off. The measured values were interpolated or scaled from other doses, and the other elements and quantities are unchecked at this one. No measured shift was compared for Tc. Measured with Y alone, in other stacks: −0.14 V for 0.1 nm of its oxide, and −0.22 V for 0.7 nm (Zheng et al., IEEE Transactions on Electron Devices, 2022).", "limits": "There is no silicon channel, gate metal or fixed charge, and the layer was put at the interface by hand. The potentials have no explicit long-range electrostatics. PET-MAD's energies favour large dipoles more than r²SCAN's do, so it probably exaggerates differences between layers. The slab's free faces can set its gap. The melt's height is fixed by an assumed volume for each oxide, which the added thickness mostly repeats.", "note": "This is one small glass. Its step scatters from glass to glass by 0.6 to 1.2 V, depending on the layer, so only the mean of many is a prediction. A state's shares are as the DFT code divides it among the atoms, and another division would give other shares.", "zero_of_the_shifts": "The blank only adds HfO₂ to HfO₂, which should shift nothing, yet its vacuum step lies 0.21 ± 0.05 V from that of the stack with no layer, for an unknown cause. So the zero of these shifts is unsure by about that much, and those from the blank were mostly more negative than the measured ones.", "threshold_shift_of_all_cells_V": {"mean": -0.266, "standard_error": 0.083, "cells": 114, "mean_from_the_stack_with_no_layer": -0.044}, "r2SCAN": {"vacuum_step_hafnia_less_silica_eV": -1.065, "slab_gap_eV": 1.037, "highest_filled_state_shares": {"O": 0.95, "Si": 0.0, "Hf": 0.05, "Tc": 0.0, "Y": 0.0}, "lowest_empty_state_shares": {"O": 0.46, "Si": 0.0, "Hf": 0.02, "Tc": 0.5, "Y": 0.01}, "threshold_shift_V": 0.387, "largest_force_left_eV_per_angstrom": 0.721, "dopants": {"Tc": {"effective_coordination_number": 4.44, "oxygen_bond_angstrom": 1.777, "share_of_its_oxygens_on_Si": 0.2, "share_of_its_oxygens_on_Hf": 0.5}, "Y": {"effective_coordination_number": 4.72, "oxygen_bond_angstrom": 2.227, "share_of_its_oxygens_on_Si": 0.11, "share_of_its_oxygens_on_Hf": 0.67}}, "Si_O_Si_bridges": 45, "oxygens_on_one_Si": 6, "O_O_bonds": 0}, "structure_from_the_learned_potentials": {"cell_angstrom": [10.5, 10.5, 29.0], "elements": "O Si O Si O O O O O O Si O Si O O O O Si O Si O O O Si O O Si O O O O Si Si Si O O Si O Si O O O O O O O Si Si Si O Si O Si Si O Si O O O O Si O Si Si O O O O O O Si O O Hf O O O O O O O Hf O O Hf O O Hf Hf Hf Hf O O O O O Hf O O O O O Hf O Hf Hf Hf O Hf O Hf Hf O O O Hf O Hf Hf O O O O Hf O O O O O O Hf O O Hf O O Hf O O Hf Hf O O O O O Tc O O O Y O O Tc Y O O O", "tags": "10001100010110110101101110011001111100011100111000100111100001000000010011211212221112221112221121211221212112211211211221221222211222112112221111111111111111", "positions_angstrom": [[1.264, 2.876, 10.585], [8.499, 0.38, 6.626], [6.005, 5.307, 8.218], [9.253, 5.872, 7.161], [6.971, 2.126, 12.213], [6.966, 3.748, 10.124], [2.183, 1.842, 8.406], [8.112, 10.235, 8.069], [0.698, 2.908, 6.486], [6.255, 8.98, 9.461], [9.8, 2.844, 7.333], [9.825, 6.154, 11.001], [0.98, 1.731, 9.502], [5.594, 0.103, 7.599], [3.03, 3.683, 12.326], [8.883, 0.739, 10.916], [1.512, 9.627, 8.075], [6.486, 8.53, 10.989], [10.091, 1.973, 8.67], [9.071, 7.258, 10.061], [4.358, 4.142, 9.957], [7.318, 10.379, 5.614], [6.529, 1.018, 9.904], [4.08, 4.611, 11.499], [6.912, 9.847, 11.886], [7.854, 5.862, 6.328], [1.434, 7.113, 6.312], [10.212, 9.855, 12.558], [2.87, 8.263, 10.039], [1.994, 0.681, 6.046], [9.397, 4.352, 7.699], [9.95, 5.884, 15.375], [10.065, 10.108, 10.987], [1.484, 3.135, 12.17], [9.684, 6.113, 13.765], [5.103, 7.999, 11.591], [5.011, 2.874, 6.411], [5.503, 6.865, 6.11], [4.252, 7.87, 6.118], [7.614, 7.372, 10.832], [9.961, 7.358, 16.046], [0.845, 0.334, 10.309], [9.069, 6.907, 8.424], [4.816, 9.271, 5.402], [9.765, 8.721, 10.195], [3.416, 6.103, 11.523], [6.943, 3.711, 11.76], [2.5, 8.381, 8.467], [2.096, 2.129, 6.802], [8.59, 2.023, 6.603], [3.511, 7.728, 11.446], [5.71, 4.23, 5.83], [5.738, 3.947, 9.094], [9.663, 5.269, 12.376], [8.259, 4.445, 12.31], [7.326, 0.828, 11.311], [0.452, 4.322, 12.522], [1.685, 7.072, 7.931], [0.053, 6.23, 6.193], [9.991, 10.393, 6.32], [1.025, 9.971, 6.545], [5.55, 4.442, 12.209], [6.66, 10.376, 8.781], [6.28, 5.552, 6.617], [3.852, 8.416, 7.585], [5.303, 1.534, 5.529], [3.381, 3.003, 6.377], [5.571, 2.79, 7.955], [1.128, 8.597, 5.717], [2.425, 8.068, 16.117], [5.718, 0.02, 5.976], [2.946, 6.941, 5.626], [9.076, 10.072, 15.363], [8.16, 1.308, 16.099], [6.465, 9.214, 21.778], [6.072, 8.277, 19.235], [6.203, 5.003, 14.699], [6.462, 3.967, 21.779], [4.392, 9.78, 14.854], [8.215, 3.641, 23.59], [8.215, 8.892, 23.591], [4.713, 5.081, 22.072], [8.193, 5.355, 20.063], [4.635, 0.132, 19.953], [8.751, 8.712, 16.837], [9.964, 9.215, 21.774], [1.221, 1.199, 23.537], [8.213, 10.33, 22.064], [3.083, 1.325, 19.34], [1.232, 4.053, 18.275], [0.067, 0.533, 14.072], [9.967, 1.24, 21.583], [4.715, 1.199, 23.537], [2.961, 3.968, 21.78], [2.746, 5.448, 17.853], [10.026, 4.921, 18.103], [4.715, 10.329, 22.065], [1.003, 7.559, 19.02], [1.212, 3.639, 23.598], [3.707, 3.573, 16.246], [7.176, 10.095, 17.274], [6.464, 6.491, 21.588], [2.963, 7.745, 23.169], [3.4, 8.317, 18.745], [2.963, 2.492, 23.164], [4.595, 4.073, 18.02], [9.964, 2.494, 23.165], [1.233, 5.192, 19.981], [1.806, 9.196, 17.988], [1.21, 8.892, 23.592], [1.214, 5.08, 22.072], [9.876, 6.35, 19.394], [9.465, 2.007, 14.79], [2.966, 1.245, 21.577], [8.231, 10.41, 19.954], [6.638, 6.426, 19.412], [4.71, 3.639, 23.593], [9.965, 0.808, 19.199], [2.849, 6.644, 19.486], [9.967, 3.964, 21.778], [8.207, 1.202, 23.535], [1.434, 10.388, 19.794], [1.22, 6.452, 23.541], [1.213, 10.331, 22.064], [5.015, 2.066, 18.112], [2.968, 6.495, 21.585], [2.962, 9.219, 21.782], [9.964, 6.491, 21.588], [8.216, 6.451, 23.543], [2.864, 0.403, 17.524], [6.425, 10.153, 19.13], [6.462, 1.242, 21.579], [4.715, 8.889, 23.591], [6.465, 7.743, 23.169], [6.708, 4.869, 17.826], [3.118, 3.329, 19.18], [9.964, 7.747, 23.167], [6.398, 1.867, 15.545], [0.926, 2.203, 18.874], [6.462, 2.494, 23.162], [8.216, 5.081, 22.07], [4.714, 6.448, 23.547], [10.234, 9.752, 17.864], [4.757, 5.519, 19.739], [2.738, 8.624, 12.615], [0.83, 5.086, 15.701], [3.081, 8.762, 14.517], [8.883, 1.772, 17.892], [3.732, 7.115, 14.24], [1.258, 1.854, 13.101], [2.947, 5.642, 15.658], [7.137, 7.407, 15.945], [8.417, 7.419, 18.503], [6.728, 5.722, 16.104], [4.438, 1.493, 16.085], [4.975, 5.989, 16.727], [1.69, 9.954, 14.677], [8.524, 5.194, 15.914]]}, "structure_after_r2SCAN": {"cell_angstrom": [10.5, 10.5, 29.0], "elements": "O Si O Si O O O O O O Si O Si O O O O Si O Si O O O Si O O Si O O O O Si Si Si O O Si O Si O O O O O O O Si Si Si O Si O Si Si O Si O O O O Si O Si Si O O O O O O Si O O Hf O O O O O O O Hf O O Hf O O Hf Hf Hf Hf O O O O O Hf O O O O O Hf O Hf Hf Hf O Hf O Hf Hf O O O Hf O Hf Hf O O O O Hf O O O O O O Hf O O Hf O O Hf O O Hf Hf O O O O O Tc O O O Y O O Tc Y O O O", "tags": "10001100010110110101101110011001111100011100111000100111100001000000010011211212221112221112221121211221212112211211211221221222211222112112221111111111111111", "positions_angstrom": [[1.377, 2.884, 10.537], [8.499, 0.38, 6.626], [6.005, 5.307, 8.218], [9.253, 5.872, 7.161], [7.011, 2.112, 12.204], [6.976, 3.733, 10.101], [2.183, 1.842, 8.406], [8.112, 10.235, 8.069], [0.698, 2.908, 6.486], [6.298, 8.969, 9.456], [9.8, 2.844, 7.333], [9.911, 6.115, 10.878], [0.991, 1.737, 9.492], [5.594, 0.103, 7.599], [3.115, 3.701, 12.385], [8.915, 0.696, 10.941], [1.512, 9.627, 8.075], [6.543, 8.508, 10.976], [10.091, 1.973, 8.67], [9.128, 7.265, 10.035], [4.384, 4.113, 9.982], [7.318, 10.379, 5.614], [6.552, 1.006, 9.916], [4.152, 4.6, 11.51], [6.925, 9.825, 11.888], [7.854, 5.862, 6.328], [1.434, 7.113, 6.312], [10.348, 9.804, 12.546], [2.895, 8.239, 10.041], [1.994, 0.681, 6.046], [9.397, 4.352, 7.699], [10.406, 5.883, 15.083], [10.119, 10.091, 10.988], [1.593, 3.105, 12.118], [9.812, 6.149, 13.58], [5.17, 7.93, 11.538], [5.011, 2.874, 6.411], [5.503, 6.865, 6.11], [4.252, 7.87, 6.118], [7.696, 7.377, 10.839], [10.408, 7.308, 15.83], [0.871, 0.348, 10.296], [9.069, 6.907, 8.424], [4.816, 9.271, 5.402], [9.83, 8.719, 10.169], [3.47, 6.072, 11.523], [7.004, 3.687, 11.728], [2.5, 8.381, 8.467], [2.096, 2.129, 6.802], [8.59, 2.023, 6.603], [3.575, 7.692, 11.422], [5.71, 4.23, 5.83], [5.738, 3.947, 9.094], [9.757, 5.236, 12.242], [8.366, 4.388, 12.195], [7.356, 0.8, 11.314], [0.514, 4.261, 12.445], [1.685, 7.072, 7.931], [0.053, 6.23, 6.193], [9.991, 10.393, 6.32], [1.025, 9.971, 6.545], [5.616, 4.421, 12.233], [6.66, 10.376, 8.781], [6.28, 5.552, 6.617], [3.852, 8.416, 7.585], [5.303, 1.534, 5.529], [3.381, 3.003, 6.377], [5.571, 2.79, 7.955], [1.128, 8.597, 5.717], [2.719, 8.187, 16.165], [5.718, 0.02, 5.976], [2.946, 6.941, 5.626], [9.615, 10.015, 15.432], [8.689, 1.239, 16.217], [7.264, 8.981, 21.706], [6.862, 8.023, 19.145], [7.143, 5.471, 14.201], [7.261, 3.734, 21.708], [4.752, 9.608, 14.852], [9.014, 3.408, 23.519], [9.014, 8.659, 23.519], [5.512, 4.848, 22.001], [9.023, 5.071, 19.955], [5.374, -0.111, 19.904], [9.438, 8.616, 16.911], [10.762, 8.982, 21.703], [2.02, 0.966, 23.466], [9.012, 10.097, 21.993], [3.878, 1.199, 19.346], [2.133, 3.769, 18.212], [0.376, 0.457, 14.039], [10.766, 1.008, 21.512], [5.514, 0.966, 23.466], [3.76, 3.735, 21.708], [3.498, 5.314, 17.646], [11.02, 4.792, 17.834], [5.514, 10.096, 21.994], [1.788, 7.358, 19.112], [2.011, 3.406, 23.526], [3.817, 3.085, 16.4], [7.823, 9.972, 17.303], [7.263, 6.258, 21.516], [3.762, 7.512, 23.098], [4.178, 8.028, 18.579], [3.762, 2.259, 23.093], [5.33, 3.884, 17.885], [10.763, 2.262, 23.094], [2.027, 4.931, 19.899], [2.526, 9.018, 18.134], [2.008, 8.659, 23.52], [2.013, 4.846, 22.001], [10.702, 6.054, 19.295], [9.875, 1.976, 14.831], [3.765, 1.012, 21.506], [9.035, 10.15, 19.903], [7.464, 6.182, 19.327], [5.508, 3.406, 23.522], [10.72, 0.64, 19.21], [3.647, 6.39, 19.386], [10.766, 3.731, 21.707], [9.006, 0.969, 23.463], [2.18, 10.192, 19.824], [2.019, 6.218, 23.47], [2.011, 10.098, 21.993], [5.664, 1.896, 18.114], [3.767, 6.262, 21.514], [3.761, 8.986, 21.711], [10.762, 6.258, 21.516], [9.015, 6.218, 23.472], [3.595, 0.193, 17.593], [7.173, 9.902, 19.187], [7.261, 1.008, 21.507], [5.514, 8.656, 23.519], [7.264, 7.51, 23.098], [7.294, 4.865, 17.712], [3.914, 3.224, 19.198], [10.763, 7.514, 23.095], [6.915, 1.882, 15.716], [1.754, 1.97, 18.902], [7.261, 2.261, 23.091], [9.015, 4.848, 21.999], [5.513, 6.215, 23.476], [10.978, 9.583, 17.854], [5.534, 5.294, 19.614], [2.881, 8.513, 12.666], [1.319, 5.132, 15.16], [3.344, 8.662, 14.561], [9.604, 1.628, 17.945], [3.97, 7.018, 14.328], [1.461, 1.777, 12.983], [3.415, 5.061, 15.36], [7.615, 7.312, 16.106], [9.258, 7.21, 18.464], [7.398, 5.638, 15.841], [4.969, 1.192, 16.117], [5.582, 5.134, 16.093], [2.12, 9.998, 14.571], [9.11, 5.012, 15.83]]}, "run_times": ["melt and quench of 2 cells with the learned potential PET-MAD, 64 runs (158 atoms): 2,080 to 5,128 s each on 4 vCPUs (AMD EPYC, Intel Xeon).", "r²SCAN relaxation, 128 runs (158 atoms): 125 to 677 s each on 16 vCPUs (AMD EPYC, Intel Xeon).", "HSE06 single point, 3 runs (158 atoms): 720 to 1,061 s each on 16 vCPUs (AMD EPYC)."]}